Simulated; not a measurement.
{"formula": "Mg4Ir2GeSi", "space_group": "P-6m2", "property": "phonon-limited electrical resistivity", "method": {"name": "Harmonic phonons and their coupling to the electrons by linear response in PBEsol, with spin–orbit coupling, and then the Boltzmann equation, whose result our own script scales to the converged plasma energy", "program": "dft", "known_error": "In our tests on 16 heavy metals it gave 0.6 to 1.3 times the measured resistivities, and typically 0.85 times."}, "notes": ["Ge and Si are ordered here on sites with like surroundings, over which a real sample may mix them at random. The resistivity is the ordered model's. Scattering by disorder is left out, and can far outweigh the phonons', so the disordered alloy's may be many times higher.", "The mesh of phonons stands for a supercell 13 Å wide. The electrons' smearing of 0.4 eV, with which the phonons were calculated, can hide a weak charge-density wave. For the sums over the Fermi surface, the phonons and their coupling were interpolated onto a much denser mesh.", "The resistivity that is given without an axis is the inverse of the conductivity's mean over directions, the mean free path is a mean too, and the plasma energy a root mean square.", "In our tests on 19 superconductors, which were without spin–orbit coupling, λ in PBEsol missed the value inferred from experiment by a factor of 1.4 on average.", "It's in PBEsol since we don't run r²SCAN's linear response with spin–orbit coupling."], "caution": "Some of these results are doubtful; see the notes after them.", "values": {"resistivity_300K_microohm_cm": 13, "resistivity_by_axis_300K_microohm_cm": {"a": 8.9, "c": 180}, "resistivity_rise_300K_percent_per_K": 0.38, "resistivity_77K_microohm_cm": 1.9, "resistivity_of_8nm_wire_along_best_of_three_axes_300K_microohm_cm": 18, "current_weighted_mean_free_path_300K_nm": 14, "drude_lifetime_300K_fs": 16, "electronic_thermal_conductivity_by_wiedemann_franz_300K_W_per_m_K": 56, "plasma_energy_eV": 4.8, "plasma_energy_by_axis_eV": {"a": 5.8, "c": 1.2}, "root_mean_square_fermi_speed_1e6_m_per_s": 0.76, "states_of_both_spins_at_fermi_level_per_eV_per_atom": 0.26, "electron_phonon_coupling_lambda": 0.26, "transport_electron_phonon_coupling": 0.28, "phonon_energy_below_which_half_of_the_transport_coupling_lies_meV": 15, "phonon_energy_below_which_half_of_the_resistivity_at_77K_lies_meV": 12}, "structure": {"cell": {"a": 4.219, "c": 8.79}, "sites": [["Mg", "2g", 0, 0, 0.3346], ["Mg", "2h", "1/3", "2/3", 0.1685], ["Ir", "1a", 0, 0, 0], ["Ir", "1d", "1/3", "2/3", 0.5], ["Ge", "1e", "2/3", "1/3", 0], ["Si", "1f", "2/3", "1/3", 0.5]], "relaxed_in": "r²SCAN", "starting_structure": "a calculated one from the Open Quantum Materials Database"}, "ground_state": {"method": "r²SCAN", "program": "dft", "energy_above_hull_meV_per_atom": 5, "magnetic_order": "none"}, "notes_on_the_results": {"notes": ["The values aren't for the structure given, but for the one to which it relaxes again in PBEsol without spin–orbit coupling, where its volume is 0.7% smaller.", "In μΩ cm, the resistivity is 1207 times the transport coupling, λ_tr, over the square of the plasma energy in eV, times 0.93 for how fully 300 K excites the phonons, and times 0.96 for the rest: the current favours the states that scatter least, and the bands change within kT of the Fermi level. The rise with temperature and the value at 77 K are by Ziman's formula, which at 77 K lay 10 to 80% above the full Boltzmann equation in our tests.", "The wire is a square one along a, the best of three directions at right angles, whose walls scatter every electron diffusely. Wires in other directions may differ: in our two tests on cubic metals, they gave up to 7% more in NiAl, and about twice as much in ReO₃.", "The mean free path isn't scaled to the converged plasma energy, and its convergence with the mesh for the Fermi surface wasn't checked. With an eighth of the points on the mesh for the Fermi surface, the resistivity comes out 2% lower, and the wire's differs by 1%. The full mesh's density of states is within 3% of the converged one. The phonons' own mesh wasn't refined. At q = (0.5, 0, 0) and q = (0.5, 0, 0.5) in the reciprocal axes of the cell that is given, where a distortion would double the primitive cell, the phonons are merely interpolated, so an instability there could be missed."]}, "run_times": {"this_property": ["PBEsol single point, 2 runs (8 atoms): 5 s (108 k-points) and 13 s (864 k-points) on 4 vCPUs (Intel Xeon).", "PBEsol relaxation (8 atoms, 405 k-points, 6 steps): 14 s on 4 vCPUs (Intel Xeon).", "PBEsol+SOC DFPT electron–phonon coupling with its ground state, Boltzmann resistivity and Eliashberg equations (8 atoms, 486 k-points, 18-point q-mesh, 9,216-point fine k- and q-mesh): 56 min on 60 vCPUs (Intel Xeon).", "Together these used 56 vCPU-hours."]}}